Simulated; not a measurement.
{"formula": "CrMnPt2", "space_group": "Pmmm", "property": "relaxed structure and formation energy", "method": {"name": "r²SCAN", "program": "our DFT code", "known_error": "On magnetic metals in our tests, it missed measured formation enthalpies by 0.08 eV per atom and volumes by 2% on average. Its competing phases and elements may have used any of our builds. Put on one zero, their energies agreed within 0.13 meV per atom in nine of ten, but about one magnetic run in fifty ended in another state."}, "notes": ["A learned potential took the relaxation's first steps, and DFT finished it. No distortion of lower symmetry was looked for, except any that an order of spins or orbitals brings, so the crystal may be unstable against one.", "The values with spin–orbit coupling rest on a further run, with no atom moved and the spins started along c. All the others leave it out. In our tests on six compounds, our DFT code and VASP differed by 0.01 eV per atom on average in the coupling's effect on the formation energy.", "The hull is built from a list of measured and predicted phases of these elements, in the same method. Most of those were relaxed by a learned potential and then loosely by DFT, which in a few left the potential's cell as it was.", "In our tests the cohesive energies of 22 transition metals missed by 0.4 eV per atom on average, and a compound carries its elements' errors in proportion.", "The states at the Fermi level are averaged over about 0.1 eV.", "The formation energy is relative to antiferromagnetic bcc Cr, antiferromagnetic δ-Mn (lower in r²SCAN than its usual form) and fcc Pt.", "r²SCAN puts the magnetic metals Cr, Fe and Co too low in energy beside many of their compounds, so one that has been made can seem unstable, most of all where that element is among its competing phases. In our tests, the formation energies of CoSb, Co₂P, Zr₂Co, HfCo₂, FeGe, FeSi and Cr₃Si lay about 0.1 to 0.2 eV per atom above measured ones, but those of Pt's alloys with Cr or Fe (CrPt₃, FePt, FePt₃ and Fe₃Pt) lay about as far below.", "r²SCAN can give a metal moments that are too large, or that the real one lacks, and can choose the wrong order."], "values": {"formation_energy_eV_per_atom": -0.612, "energy_above_hull_meV_per_atom": 30, "cohesive_energy_eV_per_atom": 5.13, "band_gap_eV": 0.0, "states_at_fermi_level_per_eV_per_atom": 0.53, "unenhanced_sommerfeld_coefficient_mJ_per_K2_per_mol_of_atoms": 1.24, "density_g_per_cm3": 14.24, "volume_Å3_per_atom": 14.5, "magnetic_order": "antiferromagnetic", "kind_of_order_is_decided_in_this_method": true, "net_moment_μB_per_formula_unit": 0.0, "formation_energy_with_spin_orbit_eV_per_atom": -0.597, "band_gap_with_spin_orbit_eV": 0.0, "states_at_fermi_level_with_spin_orbit_per_eV_per_atom": 0.56, "dimensions_of_bonding": 3, "is_polar": false, "nearest_neighbours_Å": {"Cr–Pt": 2.72, "Mn–Pt": 2.72}, "neighbours": {"Cr": "8 Pt at 2.72 Å, 2 Mn at 2.77 Å and 2 Cr at 2.78 Å [cuboctahedron]", "Mn": "8 Pt at 2.72 Å, 2 Cr at 2.77 Å and 2 Mn at 2.78 Å [cuboctahedron]", "Pt": "4 Mn at 2.72 Å, 4 Cr at 2.72 Å and 4 Pt (1 at 2.77 and 3 at 2.78 Å) [cuboctahedron]"}, "lowest_mixture_of_other_formulas": [{"formula": "CrPt", "space_group": "P4/mmm", "share_of_atoms": 0.5, "formation_energy_eV_per_atom": -0.477, "structure_is_from": "the Materials Project"}, {"formula": "MnPt", "space_group": "P4/mmm", "share_of_atoms": 0.5, "formation_energy_eV_per_atom": -0.76, "structure_is_from": "the Materials Project"}], "energy_above_that_mixture_meV_per_atom": 7}, "structure": {"cell": {"a": 2.776, "b": 3.765, "c": 5.547}, "sites": [["Cr", "1a", 0, 0, 0], ["Mn", "1c", 0, 0, 0.5], ["Pt", "2t", 0.5, 0.5, 0.2506]], "relaxed_in": "r²SCAN", "before_relaxation": {"source": "a calculated one from the Alexandria database", "space_group": "Pmmm", "cell": {"a": 2.814, "b": 3.749, "c": 5.535}, "sites": [["Cr", "1a", 0, 0, 0], ["Mn", "1c", 0, 0, 0.5], ["Pt", "2t", 0.5, 0.5, 0.2471]]}}, "notes_on_the_results": {"notes": ["The crystal lies 30 meV per atom above another structure of this formula, one from our own calculations in space group P4/mmm. That structure has a formation energy of −0.641 eV per atom and 14.5 Å³ per atom, and is listed with 4 atoms in its primitive cell. On its own mesh of k-points, that structure's gap is zero in r²SCAN."]}, "run_times": {"relaxation_and_ground_state": ["The learned potential PET-OMat, first guess at the structure, which DFT may not use (4 atoms): 10 s on 4 vCPUs (AMD EPYC).", "Our DFT code, r²SCAN single point, 28 runs (spin-polarised): from 11 s (4 atoms, 144 k-points) to 58 s (8 atoms, 240 k-points, light settings) on 4 vCPUs (Intel Xeon), summing to 11 min.", "Our DFT code, r²SCAN single point, 3 runs (spin-polarised): from 7 s (16 atoms, 144 k-points, light settings) to 25 s (8 atoms, 784 k-points) on 16 vCPUs, summing to 51 s.", "Our DFT code, r²SCAN relaxation, 7 runs (spin-polarised): from 8 s (4 atoms, 630 k-points, 6 steps) to 25 s (8 atoms, 320 k-points, 7 steps) on 16 vCPUs, summing to 1.9 min.", "Our DFT code, r²SCAN single point with band energies (8 atoms, 784 k-points, bands at 330 k-points, spin-polarised): 26 s on 16 vCPUs (Intel Xeon).", "Our DFT code, r²SCAN single point with density of states (8 atoms, 250 k-points, 2,000-point k-mesh for the density of states, spin-polarised): 26 s on 16 vCPUs (Intel Xeon).", "Our DFT code, r²SCAN+SOC single point with density of states (8 atoms, 250 k-points, 2,000-point k-mesh for the density of states): 73 s on 16 vCPUs (Intel Xeon).", "Together these used 2.1 vCPU-hours."]}}